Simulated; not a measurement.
{"material": "Ba(110) on Mo-ended Mo₃Si(001) (A15 structure)", "family": "metal films on silicides and a germanide", "design": {"metal": "Ba(110)", "substrate": "Mo3Si(001):Mo"}, "interface": "Ba(110) on Mo-ended Mo₃Si(001) (A15 structure)", "metal_structure": "bcc", "model": "A clean film on a clean face, at 0 K. It is strained to a common cell with at least six of its atoms to a layer, and never to a smaller one or a multiple of that, even where the two lattices match, so it usually meets the face at many different sites. The work of adhesion is the work to part them, or twice the metal's surface energy if that is less. The contact angle follows from it by the Young–Dupré equation.", "method": "r²SCAN+rVV10 with PAW at 450 eV, in the DFT code. The learned potential PET-MAD searched for the face's reconstruction and the film's placing, and DFT relaxed the lowest that it found, with the ceramic's lower half held and the film's outer layers rigid. There is no dipole correction. Each material's crystal and surface energy, and an insulator's band edges, were calculated once beforehand, and aren't among this design's timed runs.", "check_against_measurements": {"summary": "No measurement of wetting was found for these crystals, so the values are unchecked. On insulating oxides and halides, the same method's changes were 0.73 J/m² off, against 0.84 for predicting none.", "properties": {}}, "warnings": ["This face's ending names its highest atoms, or an ionic crystal's highest cation, which needn't make up its whole outer plane."], "work_of_adhesion_J_per_m2": 0.8, "work_to_part_J_per_m2": 1.86, "work_to_part_before_sides_relax_J_per_m2": 2.0, "work_to_part_by_PET_MAD_J_per_m2": 1.68, "given_back_as_sides_relax_J_per_m2": {"film": 0.1, "ceramic": 0.04}, "contact_angle_degrees": 0, "metal_surface_energy_J_per_m2": 0.4, "ceramic_surface_energy_mean_of_both_faces_J_per_m2": 3.13, "first_layer_above_highest_ceramic_atom_angstrom": 2.12, "first_layer_to_nearest_ceramic_atom": {"Ba–Mo": {"least_angstrom": 3.04, "mean_angstrom": 3.21, "film_atoms": 7, "film_atoms_near_the_least": 7, "near_means_within_angstrom": 0.35}, "Ba–Si": {"least_angstrom": 3.2, "mean_angstrom": 3.59, "film_atoms": 7, "film_atoms_near_the_least": 4, "near_means_within_angstrom": 0.35}}, "in_the_top_angstrom_of_a_cell_of_the_bare_face": "1 Mo and 1 Si", "area_angstrom2": 118.8, "film_principal_strains": [-0.0171, -0.0269], "angle_as_laid_between_film_shortest_in_plane_bond_and_face_shortest_repeat_degrees": 9.5, "k_mesh": [4, 2, 1], "crystals": ["Mo₃Si is indexed in Pm-3n, with a = 4.874 Å, as DFT relaxed it. It started from the Crystallography Open Database's entry 1539541, which PET-MAD relaxed first."], "structure_relaxed_by_PET_MAD": {"cell_angstrom": [[4.874, 4.874, 0.0], [-9.748, 14.622, 0.0], [0.0, 0.0, 32.341]], "elements": ["Mo", "Mo", "Mo", "Mo", "Mo", "Mo", "Mo", "Mo", "Mo", "Mo", "Si", "Si", "Si", "Si", "Si", "Mo", "Mo", "Mo", "Mo", "Mo", "Mo", "Mo", "Mo", "Mo", "Mo", "Mo", "Mo", "Mo", "Mo", "Mo", "Si", "Si", "Si", "Si", "Si", "Mo", "Mo", "Mo", "Mo", "Mo", "Mo", "Mo", "Mo", "Mo", "Mo", "Mo", "Mo", "Mo", "Mo", "Mo", "Si", "Si", "Si", "Si", "Si", "Mo", "Mo", "Mo", "Mo", "Mo", "Mo", "Mo", "Mo", "Mo", "Mo", "Mo", "Mo", "Mo", "Mo", "Mo", "Si", "Si", "Si", "Si", "Si", "Mo", "Mo", "Mo", "Mo", "Mo", "Ba", "Ba", "Ba", "Ba", "Ba", "Ba", "Ba", "Ba", "Ba", "Ba", "Ba", "Ba", "Ba", "Ba", "Ba", "Ba", "Ba", "Ba", "Ba", "Ba", "Ba", "Ba", "Ba", "Ba", "Ba", "Ba", "Ba", "Ba"], "positions_angstrom": [[-3.638, 9.747, 5.65], [-3.638, 14.621, 5.65], [-8.512, 14.621, 5.65], [1.236, 4.873, 5.65], [1.236, 9.747, 5.65], [-1.237, 9.749, 5.65], [-6.111, 9.749, 5.65], [-6.111, 14.623, 5.65], [3.637, 4.875, 5.65], [-1.237, 4.875, 5.65], [-2.438, 12.185, 5.5], [-7.312, 12.185, 5.5], [2.436, 2.437, 5.5], [2.436, 7.311, 5.5], [-2.438, 7.311, 5.5], [-4.874, 12.185, 6.526], [-4.874, 17.059, 6.526], [-0.0, 2.437, 6.526], [-0.0, 7.311, 6.526], [-0.0, 12.185, 6.526], [-2.437, 13.396, 7.917], [-7.311, 13.396, 7.917], [2.437, 3.648, 7.917], [2.437, 8.522, 7.917], [-2.437, 8.522, 7.917], [-2.438, 10.974, 7.917], [-7.312, 10.974, 7.917], [-7.312, 15.848, 7.917], [2.437, 6.1, 7.917], [-2.438, 6.1, 7.917], [-4.874, 9.748, 7.918], [-4.874, 14.622, 7.918], [4.874, 4.874, 7.918], [-0.0, 4.874, 7.918], [-0.0, 9.748, 7.918], [-4.874, 12.185, 9.074], [-4.874, 17.059, 9.074], [0.0, 2.437, 9.074], [-0.0, 7.311, 9.074], [-4.874, 7.311, 9.074], [-3.66, 9.749, 10.339], [-3.652, 14.624, 10.333], [-8.526, 14.625, 10.343], [1.218, 4.874, 10.362], [1.212, 9.749, 10.348], [-1.222, 9.746, 10.342], [-6.088, 9.746, 10.336], [-6.091, 14.624, 10.345], [3.65, 4.875, 10.36], [-1.227, 4.874, 10.347], [-2.432, 12.199, 10.35], [-7.306, 12.211, 10.341], [2.438, 2.452, 10.36], [2.432, 7.3, 10.362], [-2.439, 7.304, 10.36], [-4.862, 12.197, 11.568], [-4.869, 17.059, 11.566], [-0.003, 2.432, 11.567], [-0.008, 7.313, 11.568], [0.002, 12.185, 11.572], [-2.426, 13.419, 12.767], [-7.293, 13.42, 12.798], [2.451, 3.662, 12.814], [-2.443, 3.66, 12.71], [-2.474, 8.544, 12.72], [-2.432, 10.949, 12.707], [-2.408, 15.829, 12.645], [-7.31, 15.82, 12.709], [2.424, 6.066, 12.823], [-2.45, 6.063, 12.806], [-4.86, 9.785, 12.943], [-4.848, 14.669, 12.861], [0.006, 0.005, 12.788], [-0.007, 4.848, 12.78], [-0.024, 9.726, 12.906], [-4.833, 12.278, 13.893], [-4.78, 17.108, 13.88], [0.005, 2.406, 13.876], [-0.111, 7.227, 13.882], [-4.923, 7.307, 13.909], [-1.448, 19.962, 15.928], [-5.378, 19.532, 16.028], [-4.449, 24.121, 16.023], [-8.357, 23.396, 15.988], [-7.741, 27.306, 16.14], [-12.174, 26.163, 16.092], [-2.038, 15.539, 15.875], [-4.276, 13.505, 19.693], [-3.569, 17.696, 19.705], [-2.83, 21.968, 19.696], [-6.941, 21.336, 19.767], [-6.195, 25.52, 19.785], [-10.379, 24.76, 19.772], [-9.787, 28.871, 19.736], [-1.026, 20.248, 23.299], [-5.204, 19.552, 23.299], [-4.507, 23.729, 23.299], [-8.685, 23.033, 23.299], [-7.989, 27.211, 23.299], [-12.166, 26.515, 23.299], [-1.722, 16.07, 23.299], [-4.159, 13.633, 26.841], [-3.463, 17.811, 26.841], [-2.766, 21.989, 26.841], [-6.944, 21.292, 26.841], [-6.248, 25.47, 26.841], [-10.426, 24.774, 26.841], [-9.73, 28.952, 26.841]]}, "structure_relaxed_by_DFT": {"cell_angstrom": [[4.874, 4.874, 0.0], [-9.748, 14.622, 0.0], [0.0, 0.0, 32.341]], "elements": ["Mo", "Mo", "Mo", "Mo", "Mo", "Mo", "Mo", "Mo", "Mo", "Mo", "Si", "Si", "Si", "Si", "Si", "Mo", "Mo", "Mo", "Mo", "Mo", "Mo", "Mo", "Mo", "Mo", "Mo", "Mo", "Mo", "Mo", "Mo", "Mo", "Si", "Si", "Si", "Si", "Si", "Mo", "Mo", "Mo", "Mo", "Mo", "Mo", "Mo", "Mo", "Mo", "Mo", "Mo", "Mo", "Mo", "Mo", "Mo", "Si", "Si", "Si", "Si", "Si", "Mo", "Mo", "Mo", "Mo", "Mo", "Mo", "Mo", "Mo", "Mo", "Mo", "Mo", "Mo", "Mo", "Mo", "Mo", "Si", "Si", "Si", "Si", "Si", "Mo", "Mo", "Mo", "Mo", "Mo", "Ba", "Ba", "Ba", "Ba", "Ba", "Ba", "Ba", "Ba", "Ba", "Ba", "Ba", "Ba", "Ba", "Ba", "Ba", "Ba", "Ba", "Ba", "Ba", "Ba", "Ba", "Ba", "Ba", "Ba", "Ba", "Ba", "Ba", "Ba"], "positions_angstrom": [[-3.638, 9.747, 5.65], [-3.638, 14.621, 5.65], [-8.512, 14.621, 5.65], [1.236, 4.873, 5.65], [1.236, 9.747, 5.65], [-1.237, 9.749, 5.65], [-6.111, 9.749, 5.65], [-6.111, 14.623, 5.65], [3.637, 4.875, 5.65], [-1.237, 4.875, 5.65], [-2.438, 12.185, 5.5], [-7.312, 12.185, 5.5], [2.436, 2.437, 5.5], [2.436, 7.311, 5.5], [-2.438, 7.311, 5.5], [-4.874, 12.185, 6.526], [-4.874, 17.059, 6.526], [-0.0, 2.437, 6.526], [-0.0, 7.311, 6.526], [-0.0, 12.185, 6.526], [-2.437, 13.396, 7.917], [-7.311, 13.396, 7.917], [2.437, 3.648, 7.917], [2.437, 8.522, 7.917], [-2.437, 8.522, 7.917], [-2.438, 10.974, 7.917], [-7.312, 10.974, 7.917], [-7.312, 15.848, 7.917], [2.437, 6.1, 7.917], [-2.438, 6.1, 7.917], [-4.874, 9.748, 7.918], [-4.874, 14.622, 7.918], [4.874, 4.874, 7.918], [-0.0, 4.874, 7.918], [-0.0, 9.748, 7.918], [-4.874, 12.185, 9.074], [-4.874, 17.059, 9.074], [0.0, 2.437, 9.074], [0.0, 7.311, 9.074], [-4.874, 7.311, 9.074], [-3.669, 9.75, 10.356], [-3.663, 14.619, 10.347], [-8.533, 14.621, 10.349], [1.214, 4.875, 10.37], [1.207, 9.756, 10.375], [-1.21, 9.751, 10.352], [-6.077, 9.742, 10.36], [-6.084, 14.622, 10.369], [3.658, 4.876, 10.368], [-1.217, 4.881, 10.35], [-2.427, 12.199, 10.332], [-7.302, 12.205, 10.325], [2.439, 2.448, 10.341], [2.433, 7.304, 10.344], [-2.441, 7.305, 10.338], [-4.86, 12.186, 11.554], [-4.868, 17.058, 11.54], [-0.002, 2.435, 11.53], [-0.003, 7.322, 11.541], [0.008, 12.189, 11.561], [-2.434, 13.417, 12.763], [-7.3, 13.411, 12.795], [2.452, 3.657, 12.788], [-2.426, 3.655, 12.707], [-2.447, 8.549, 12.702], [-2.432, 10.936, 12.679], [-2.417, 15.827, 12.629], [-7.315, 15.84, 12.706], [2.422, 6.081, 12.8], [-2.428, 6.071, 12.786], [-4.863, 9.78, 13.041], [-4.851, 14.673, 12.934], [0.014, 0.018, 12.828], [-0.006, 4.848, 12.836], [-0.012, 9.74, 12.966], [-4.847, 12.275, 13.864], [-4.794, 17.127, 13.84], [-0.0, 2.422, 13.822], [-0.102, 7.246, 13.839], [-4.957, 7.322, 13.877], [-1.427, 19.868, 15.942], [-5.429, 19.507, 15.98], [-4.416, 24.162, 16.001], [-8.347, 23.471, 15.967], [-7.847, 27.328, 16.126], [-12.162, 26.123, 16.101], [-2.054, 15.421, 15.857], [-4.236, 13.502, 19.704], [-3.55, 17.691, 19.682], [-2.824, 21.958, 19.72], [-6.954, 21.34, 19.753], [-6.226, 25.523, 19.779], [-10.406, 24.757, 19.775], [-9.765, 28.876, 19.763], [-1.037, 20.233, 23.313], [-5.215, 19.537, 23.313], [-4.518, 23.714, 23.313], [-8.696, 23.018, 23.313], [-8.0, 27.196, 23.313], [-12.178, 26.5, 23.313], [-1.733, 16.055, 23.313], [-4.17, 13.618, 26.855], [-3.474, 17.796, 26.855], [-2.778, 21.974, 26.855], [-6.956, 21.278, 26.855], [-6.259, 25.455, 26.855], [-10.437, 24.759, 26.855], [-9.741, 28.937, 26.855]]}, "work_of_adhesion_is_capped": "The calculated work to part is larger than the metal's own work of cohesion, so the work of adhesion is the latter. The work to part is the interface's, and a margin of under about 0.1 J/m² doesn't settle which would break first.", "run_times": ["search of a film's placings with PET-MAD (108 atoms): 93 s on 16 vCPUs (Intel Xeon).", "r²SCAN+rVV10 relaxation of a slab, 5 runs (28 to 108 atoms): 51 to 608 s each on 16 vCPUs (AMD EPYC, Intel Xeon)."]}